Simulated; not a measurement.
{"formula": "SrCo2GaN", "space_group": "Cmcm", "property": "band gap", "method": {"name": "HSE06, without phonons or spin–orbit coupling", "program": "dft", "known_error": "In our tests HSE06 left no gap in two magnets that are measured to have one of about 1 eV or more."}, "notes": ["The calculation keeps the crystal's symmetry, so it could miss a gap that needs orbitals or charges to order, or atoms to pair.", "The remaining notes are on the crystal's structure and ground state.", "r²SCAN can give a metal moments that are too large, or that the real one lacks, and can choose the wrong order.", "r²SCAN puts the magnetic metals Cr, Fe and Co too low in energy beside many of their compounds, so this crystal's energy above the hull may be too high."], "caution": "Some of these results are doubtful; see the notes after them.", "values": {"band_gap_eV": 0.0}, "structure": {"cell": {"a": 4.008, "b": 10.888, "c": 6.845}, "sites": [["Sr", "4c", 0, 0.4487, 0.25], ["Co", "8f", 0, 0.1567, 0.0669], ["Ga", "4c", 0, 0.7294, 0.25], ["N", "4a", 0, 0, 0]], "relaxed_in": "r²SCAN", "starting_structure": "a calculated one from the Alexandria database"}, "ground_state": {"method": "r²SCAN", "program": "dft", "energy_above_hull_meV_per_atom": 105, "band_gap_eV": 0.0, "magnetic_order": "antiferromagnetic"}, "notes_on_the_results": {"notes": ["HSE06's state is the lower of two that were found with the d or f orbitals filled differently, by 3 meV per atom."]}, "run_times": {"this_property": ["HSE06 single point with band energies (20 atoms, 72 k-points, bands at 10 k-points, spin-polarised): 3.0 min on 16 vCPUs (AMD EPYC).", "HSE06 single point with band energies (20 atoms, 72 k-points, bands at 10 k-points, spin-polarised): 2.1 min on 32 vCPUs (AMD EPYC).", "PBEsol+U single point (20 atoms, 18 k-points, spin-polarised): 2.2 min on 4 vCPUs (AMD EPYC).", "PBEsol+U search for the lowest filling of the orbitals (20 atoms, 18 k-points, spin-polarised, light settings): 5.5 min on 4 vCPUs (AMD EPYC).", "PBEsol+U single point (20 atoms, 18 k-points, spin-polarised): 15 s on 4 vCPUs (AMD EPYC).", "Together these used 2.4 vCPU-hours."]}}